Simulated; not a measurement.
{"series": "Co(iPr-dad)2* → Co(CH3CH(CH3)NCHCNCH(CH3)CH3)(iPr-dad)* + H* (iPr-dad is 1,4-diisopropyl-1,4-diazabutadiene, C8H16N2), on the clean faces of conductors", "what_changes": "the face", "about": "These values are gathered from the members' own records, and the series may have further members that aren't given here. A pair of members is compared in the methods that have both. The methods disagree on it if two put it in opposite orders, each by more than any stated margin, and it's otherwise too close to tell if one is within that margin. Signs are counted likewise. A percentage is null where the mean size is within the margin. Agreement between methods doesn't show that they're right.", "quantities": [{"quantity": "the reaction's energy, in eV", "methods_and_checks": ["Plane-wave PAW DFT. rev-vdW-DF2 made the structures and vibrations, from starts that learned potentials proposed, and r²SCAN+rVV10, optB88-vdW and RPBE are single points on those structures. optB88-vdW is close kin to rev-vdW-DF2, so their agreement shows little, and RPBE has no dispersion, so it binds large fragments too weakly. A star marks what is adsorbed. Each fragment is alone in its cell on a clean face, where a film that grows is crowded and rough. Energies are electronic, with no zero-point energy unless they say so. Against 9 binding energies of H, O and small molecules on Ru, Rh and Ir, derived from measurements, the mean absolute error was 0.33 eV (29% of the mean size) in rev-vdW-DF2, 0.49 (43%) in r²SCAN+rVV10, 0.33 (29%) in optB88-vdW and 0.29 (25%) in RPBE. In rev-vdW-DF2, all of them were too strong. RPBE's error is mostly that of NH₃ and two alkanes, which it binds too weakly or not at all. In rev-vdW-DF2, 7 differences between them of over 0.2 eV (0.61 on average) were 25% off, and 100% had the right sign. So rev-vdW-DF2 missed our pass mark (0.2 eV and 25%, with differences under 50% off and 85% right in sign). Trends between faces are barely tested. No measured case had a halogen, a precursor or a large ligand, or was on Mo or a compound. In all 26 whole reactions that were checked against tabulated enthalpies (of metal halides, carbonyls and RuO₄), all four methods put the way from the gaseous precursor to the film too far uphill, by a mean 1.6 to 1.9 eV a molecule (47% to 57% of the mean size). Their spread doesn't show this error, and how it's shared among the steps is unknown."], "members": [{"member": "CoSi(100)", "note": "Co(iPr-dad)2* is taken as it lands from the gas, with no full bond from its Co to the slab. A form with one may be much lower, and may be the one in which it lands on another face. Co(iPr-dad)2* has a moment, but r²SCAN+rVV10 would make the whole slab a magnet. So that method ran without spin, and its energy includes rev-vdW-DF2's change with spin, of -0.00 eV. Co(CH3CH(CH3)NCHCNCH(CH3)CH3)(iPr-dad)* has a moment, but r²SCAN+rVV10 would make the whole slab a magnet. So that method ran without spin, and its energy includes rev-vdW-DF2's change with spin, of -0.00 eV.", "rev-vdW-DF2": -2.06, "r²SCAN+rVV10": -2.1, "optB88-vdW": -1.91, "RPBE": -1.4}, {"member": "CoSi₂(110)", "note": "Co(iPr-dad)2* is taken as it lands from the gas, with no full bond from its Co to the slab. A form with one may be much lower, and may be the one in which it lands on another face.", "rev-vdW-DF2": -1.77, "r²SCAN+rVV10": -1.58, "optB88-vdW": -1.58, "RPBE": -1.65}, {"member": "CoSi₂(111)", "note": "Co(iPr-dad)2* is taken as it lands from the gas, with no full bond from its Co to the slab. A form with one may be much lower, and may be the one in which it lands on another face. ", "rev-vdW-DF2": -2.63, "r²SCAN+rVV10": -2.79, "optB88-vdW": -2.33, "RPBE": -1.15}], "agreement": {"margin": 0.05, "all methods but RPBE": {"on_each_member's_sign": {"agree": 3, "disagree": 0}, "on_each_pair's_order": {"agree": 3, "disagree": 0}}, "all methods": {"on_each_member's_sign": {"agree": 3, "disagree": 0}, "on_each_pair's_order": {"agree": 0, "disagree": 3}}, "r²SCAN+rVV10 against rev-vdW-DF2": {"on_each_member's_sign": {"agree": 3, "disagree": 0}, "on_each_pair's_order": {"agree": 3, "disagree": 0}, "mean_difference": -0.00333, "mean_absolute_difference_as_percent_of_the_mean_size": 6.0, "mean_absolute_difference_in_changes_between_members_as_percent_of_their_mean_size": 40.7}, "optB88-vdW against rev-vdW-DF2": {"on_each_member's_sign": {"agree": 3, "disagree": 0}, "on_each_pair's_order": {"agree": 3, "disagree": 0}, "mean_difference": 0.213, "mean_absolute_difference_as_percent_of_the_mean_size": 9.9, "mean_absolute_difference_in_changes_between_members_as_percent_of_their_mean_size": 17.4}, "RPBE against rev-vdW-DF2": {"on_each_member's_sign": {"agree": 3, "disagree": 0}, "on_each_pair's_order": {"agree": 0, "disagree": 3}, "mean_difference": 0.753, "mean_absolute_difference_as_percent_of_the_mean_size": 35.0, "mean_absolute_difference_in_changes_between_members_as_percent_of_their_mean_size": 158.1}}}, {"quantity": "the barrier, as the rise from the reactants to the highest of them, the top and the products, in eV", "methods_and_checks": ["Plane-wave PAW DFT. rev-vdW-DF2 made the structures and vibrations, from starts that learned potentials proposed, and r²SCAN+rVV10, optB88-vdW and RPBE are single points on those structures. optB88-vdW is close kin to rev-vdW-DF2, so their agreement shows little, and RPBE has no dispersion, so it binds large fragments too weakly. A star marks what is adsorbed. Each fragment is alone in its cell on a clean face, where a film that grows is crowded and rough. Energies are electronic, with no zero-point energy unless they say so. Against 15 barriers of small molecules on Ru, Rh, Ir and NiAl, derived from measurements (three are those of functionals that match molecular beams, one of them RPBE), the mean absolute error was 0.41 eV (46% of the mean size) in rev-vdW-DF2, 0.50 (55%) in r²SCAN+rVV10, 0.35 (39%) in optB88-vdW and 0.16 (18%) in RPBE. On average rev-vdW-DF2 put the 7 from the gas 0.56 eV (77%) too low, the 5 splittings on the surface 0.29 eV (31%) too low and the 3 recombinations 0.28 eV (22%) too high. In rev-vdW-DF2, 29 differences between them of over 0.2 eV (0.87 on average) were 58% off, and 86% had the right sign. So rev-vdW-DF2 missed our pass mark (0.2 eV and 25%, with differences under 50% off and 85% right in sign). RPBE met it. Trends between faces are barely tested. No measured case had a halogen, a precursor or a large ligand, or was on Mo or a silicide. In all 26 whole reactions that were checked against tabulated enthalpies (of metal halides, carbonyls and RuO₄), all four methods put the way from the gaseous precursor to the film too far uphill, by a mean 1.6 to 1.9 eV a molecule (47% to 57% of the mean size). Their spread doesn't show this error, and how it's shared among the steps is unknown."], "members": [{"member": "CoSi(100)", "note": "Co(iPr-dad)2* is taken as it lands from the gas, with no full bond from its Co to the slab. A form with one may be much lower, and may be the one in which it lands on another face. Co(iPr-dad)2* has a moment, but r²SCAN+rVV10 would make the whole slab a magnet. So that method ran without spin, and its energy includes rev-vdW-DF2's change with spin, of -0.00 eV. Co(CH3CH(CH3)NCHCNCH(CH3)CH3)(iPr-dad)* has a moment, but r²SCAN+rVV10 would make the whole slab a magnet. So that method ran without spin, and its energy includes rev-vdW-DF2's change with spin, of -0.00 eV. The top has a moment, but r²SCAN+rVV10 would make the whole slab a magnet. So that method ran without spin, and its energy includes rev-vdW-DF2's change with spin, of -0.02 eV.", "rev-vdW-DF2": 0.82, "r²SCAN+rVV10": 0.99, "optB88-vdW": 0.85, "RPBE": 0.31}, {"member": "CoSi₂(110)", "note": "Co(iPr-dad)2* is taken as it lands from the gas, with no full bond from its Co to the slab. A form with one may be much lower, and may be the one in which it lands on another face.", "rev-vdW-DF2": 0.91, "r²SCAN+rVV10": 1.43, "optB88-vdW": 0.98, "RPBE": 0.14}, {"member": "CoSi₂(111)", "note": "Co(iPr-dad)2* is taken as it lands from the gas, with no full bond from its Co to the slab. A form with one may be much lower, and may be the one in which it lands on another face. ", "rev-vdW-DF2": 0.79, "r²SCAN+rVV10": 0.85, "optB88-vdW": 0.92, "RPBE": 0.95}], "agreement": {"margin": 0.05, "all methods but RPBE": {"on_each_member's_sign": {"agree": 3, "disagree": 0}, "on_each_pair's_order": {"agree": 2, "disagree": 1}}, "all methods": {"on_each_member's_sign": {"agree": 3, "disagree": 0}, "on_each_pair's_order": {"agree": 0, "disagree": 3}}, "r²SCAN+rVV10 against rev-vdW-DF2": {"on_each_member's_sign": {"agree": 3, "disagree": 0}, "on_each_pair's_order": {"agree": 2, "disagree": 0, "too_close_to_tell": 1}, "mean_difference": 0.25, "mean_absolute_difference_as_percent_of_the_mean_size": 29.8, "mean_absolute_difference_in_changes_between_members_as_percent_of_their_mean_size": 383.3}, "optB88-vdW against rev-vdW-DF2": {"on_each_member's_sign": {"agree": 3, "disagree": 0}, "on_each_pair's_order": {"agree": 2, "disagree": 0, "too_close_to_tell": 1}, "mean_difference": 0.0767, "mean_absolute_difference_as_percent_of_the_mean_size": 9.1, "mean_absolute_difference_in_changes_between_members_as_percent_of_their_mean_size": 83.3}, "RPBE against rev-vdW-DF2": {"on_each_member's_sign": {"agree": 3, "disagree": 0}, "on_each_pair's_order": {"agree": 0, "disagree": 2, "too_close_to_tell": 1}, "mean_difference": -0.373, "mean_absolute_difference_as_percent_of_the_mean_size": 57.1, "mean_absolute_difference_in_changes_between_members_as_percent_of_their_mean_size": 775.0}}}]}